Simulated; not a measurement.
{"title": "A matched pair for the selective deposition of Si: Si₃H₈, with no inhibitor, on bare SiGe and on SiO₂", "precursor": "Si₃H₈ [trisilane]", "series": ["Selective deposition: Si₃H₈ [trisilane], with no inhibitor, on two surfaces. The first is each member in turn, and the second is amorphous SiO₂ with 4.1 OH per nm²", "Selective deposition: each precursor, with no inhibitor, on two surfaces. The first is bare Si₀.₅Ge₀.₅(100), with buckled dimers (p(2×2)), and the second is amorphous SiO₂ with 4.1 OH per nm²"], "method": "Plane-wave PAW DFT, on periodic slabs. Learned potentials quenched any glass and proposed the poses and paths, and r²SCAN+rVV10 refined the lowest, so it gives the structures, bond lengths and charges. The other functionals' energies are single points on those structures, with hybrids only where the slab has a gap. A lower pose or path may exist, and only a few sorts of first reaction were searched.", "known_errors": "Such calculations failed our test of whether they predict a measured selectivity. A kinetic rule, which we fixed beforehand, turned their energies into a call of growth on one surface, on the other, or with no selectivity. It was right for 22 of 50 published cases (44%), where always saying “no selectivity” is right for 25. Of the 25 selective cases it got 6 and had 3 backwards, and it called 9 of the other 25 selective. Where all the functionals agreed it was right for 19 of 38. On 24 further cases it got 11, as does that same guess. This tests the slabs, the energies and that rule together, and says nothing of any one energy's accuracy. The simpler comparisons of rates that are given here weren't tested themselves, and neither they nor the methods' agreement should be read as a forecast of whether or where a film grows. Each surface is one small, ideal patch, which is taken to stay as it is. A rate is that of the most reactive site that was found, however scarce, so a face with few such sites can seem as reactive as one with many. Steps, grain boundaries, dirt, later reactions, the precursor's decomposition in the gas and the growth of nuclei are left out, so a ratio of first steps' rates isn't a film's selectivity. This method's transition states missed our check against measurements: r²SCAN+rVV10 put 18 of 19, mostly of small molecules on silicon and metals, lower against the gas than experiments do, and was off by 0.38 eV on average (76% of their mean size, or 3.7 decades in a rate at 250 °C), and rev-vdW-DF2 by 0.30 eV (59%). A second check judged r²SCAN+rVV10's mean errors by pass marks that we fixed beforehand. Its measurements are mostly of small molecules, and its desorptions mostly of weakly bound ones, near 200 K. The 55 free-energy barriers to desorption from metals were 22% off, mostly too high, which passes, but is no better than guessing one value for all (rev-vdW-DF2 was 30% off, mostly too low, and misses). Without Au and Ag r²SCAN+rVV10's error is 32%, which would miss. The 31 on bare oxides and graphite were 18% off, which passes (rev-vdW-DF2 was 29% off, and misses). The 20 prefactors of desorption were 1.5 decades off, mostly too high, which only just passes, but is no better than guessing one value for all. The 16 free-energy barriers to a first reaction on metals were 26% off, mostly too low, which misses (rev-vdW-DF2 was 26% off, mostly too low, and misses). The 14 free-energy barriers to a layer's decomposition on metals were 51% off, mostly too high, which misses, and is no better than guessing one value for all (rev-vdW-DF2 was 50% off, and misses). The worst was four times too high, in a perfect layer that left its fragments no free site, and 3 more layers gave no value. The 10 chances that a precursor reacts at a collision were 4.2 decades off, too high in 8, which misses, and is no better than guessing one value for all (rev-vdW-DF2 was 4.0 decades off, too high in 8, and misses). About half of those references are our estimates from the dose that saturates a face, whereas the calculation is for its best site. The 12 chances that H₂ or CH₄ reacts at a collision with a metal were 1.6 decades off, too high in 12, which passes (rev-vdW-DF2 was 1.0 decades off, too high in 10, and passes). The 43 full layers' densities were 27% off, which misses. On metals the outcome was right for 42 of 43 molecules that react on heating, and 18 of 27 that leave whole, which misses. Another 5 of its slowest cases hadn't ended. No rate was checked for a precursor of Mo, Ru or Hf, on a native oxide, or for any precursor on a layer. The SiO₂ slab isn't in its lowest form. The values here count from the slab as it was prepared, unless they say otherwise.", "definitions": "Energies are electronic ones, in eV, with no zero-point term. A binding energy, a top and a reaction energy count from the surface and the molecule apart, and are negative where they lie lower. A reaction's top is its highest saddle, or what stands in for one, and its products may lie higher still. Its barrier is that top above the whole molecule's bound state, as it's given. No barrier was searched between that state and the gas or a path's start, so the desorption barrier is taken as the binding's size. A reaction's values are those of the site where its path was followed, and its product may lie lower at another. A table of the fastest reaction's rates takes each method's own fastest at each temperature. A star marks what is bound to the surface, and ·H a molecule or ligand that has taken up a hydrogen.", "rates": {"about": "Rates are by transition-state theory, from each named method's energies on r²SCAN+rVV10's structures, with a value for each temperature. The spread is the range of the methods' logarithms. rev-vdW-DF2 and optB88-vdW are close kin, so their agreement shows little. Gases are ideal, with their translation, rigid rotation, symmetry number and spin. Calculated vibrations are r²SCAN+rVV10's harmonic ones, of the whole molecule and of the surface's light atoms that it engages. A small imaginary one counts as real, and any under 50 cm⁻¹ is raised to that. Estimated vibrations come from a rule of ours, which turns a gas's rigid motions into soft vibrations and is fitted to calculated ones, so their prefactors are only typical ones. On 919 calculated states, most of them outside that fit, it misses the free energy's thermal part by 12% on average (about 13-fold in a rate at 280 °C), and by far more with bulky ligands, so it's shifted to match a like calculated state where there is one. Every site is taken to cover 0.2 nm², to match the calculated one, to ignore its neighbours and to trap each molecule that strikes it while it's empty. Desorption follows from that by detailed balance. “At once” marks a constant over kT/h, about 10¹³ s⁻¹, where this theory fails and no spread is given. A reaction's rate is how fast an unreacted site is converted for good, if that were its only reaction. A product can fall back until its by-product leaves, or until a further step uses it up, which is assumed to take a second. Only the time that a site spends unreacted is counted, so a rate can exceed that step's. The rate includes the wait for a molecule, so it can't exceed the collisions, and methods that all reach that limit may still differ on the barrier. Tunnelling, other conformers and a weakly bound molecule's free gliding are left out, so the spread isn't the whole error. These are single steps on an ideal face, and not rates of growth.", "celsius": [400, 500, 600], "pressures_Pa": {"precursor": 10}}, "surfaces": {"bare SiGe": {"is": "bare Si₀.₅Ge₀.₅(100), with buckled dimers (p(2×2))", "note": "The alloy is one random arrangement, with each layer half Ge and every dimer Si–Ge, whereas Ge gathers at a real face.", "slab's_band_edges_from_the_vacuum_eV": {"r²SCAN+rVV10": {"highest_filled": -5.3, "lowest_empty": -4.73}, "HSE06-D3(BJ)": {"highest_filled": -5.44, "lowest_empty": -4.52}}}, "SiO₂": {"is": "amorphous SiO₂ with 4.1 OH per nm²", "note": "This is one patch of 1.5 nm² of one glass, whose sites differ from each other and from other patches'. It has strained small rings, and hollows about 5 Å deep.", "slab's_band_edges_from_the_vacuum_eV": {"r²SCAN+rVV10": {"highest_filled": -8.15, "lowest_empty": -1.93}, "HSE06-D3(BJ)": {"highest_filled": -9.09, "lowest_empty": -1.75}}}}, "precursor_on_the_clean_surfaces": {"bare SiGe": {"cell": "1.22 nm², 72 atoms before the gas, 2×2 k-points and 510 eV", "doubts": ["Scissions were searched for within a row of dimers. One across the trough between two rows is given only if a pose fell that way, and its top might be lower, as one molecule's was by 0.25 eV."], "whole_molecule": {"held_by": "one of its H, which bridges to the face's Si", "shortest_distances_Å": {"its H to the face's Si": 1.79}, "its_most_stretched_bond": "Si–H, by 5%", "binding_energy_eV": {"r²SCAN+rVV10": -0.77, "rev-vdW-DF2": -0.71, "optB88-vdW": -0.84, "HSE06-D3(BJ)": -1.02, "spread": "0.31 eV (40%)"}, "vibrations": "calculated", "desorption": {"log10_prefactor_per_second_at_500_C": 16.6, "log10_rate_constant_per_second": {"r²SCAN+rVV10": [11.8, 12.4, 12.9], "rev-vdW-DF2": [12.3, 12.9, "at once"], "optB88-vdW": [11.3, 12.0, 12.5], "HSE06-D3(BJ)": [10.0, 10.8, 11.5], "spread": [2.3, 2.1, null]}}}, "fastest_reaction_by_r²SCAN+rVV10_at_500_C": {"equation": "Si₃H₈ → SiH(SiH₃)₂* + H*", "doubts": ["Some of these results are doubtful; see the notes after them."], "sort": "scission of its Si–H bond", "lengths_at_its_top_Å": {"Si–H, parting": 1.7, "Si–Ge, forming": 2.9, "H–Si, forming": 1.63}, "barrier_eV": {"r²SCAN+rVV10": 0.2, "rev-vdW-DF2": 0.34, "optB88-vdW": 0.43, "HSE06-D3(BJ)": 0.29, "spread": "0.23 eV (115%)"}, "top_eV": {"r²SCAN+rVV10": -0.57, "rev-vdW-DF2": -0.37, "optB88-vdW": -0.4, "HSE06-D3(BJ)": -0.72, "spread": "0.35 eV (61%)"}, "reaction_energy_eV": {"r²SCAN+rVV10": -2.48, "rev-vdW-DF2": -2.1, "optB88-vdW": -2.2, "HSE06-D3(BJ)": -2.75, "spread": "0.65 eV (26%)"}, "vibrations": "calculated", "log10_prefactor_per_second_at_500_C": 11.6, "notes_on_the_results": {"doubts": ["By r²SCAN+rVV10 at 500 °C its product mostly falls back, so its rate rests on the assumed further step, and would be higher if that is quicker."]}}, "log10_rate_of_the_fastest_reaction_per_site_per_second": {"r²SCAN+rVV10": [2.9, 1.8, 0.1], "rev-vdW-DF2": [1.1, -0.5, -1.9], "optB88-vdW": [1.6, 0.1, -1.3], "HSE06-D3(BJ)": [3.9, 3.2, 1.7], "spread": [2.8, 3.7, 3.6]}, "other_reactions": [{"equation": "Si₃H₈ → SiH₂(SiH₃)* + SiH₃*", "doubts": ["Some of these results are doubtful; see the notes after them."], "r²SCAN+rVV10": {"top_eV": -0.57, "reaction_energy_eV": -2.46}, "notes_on_the_results": {"doubts": ["At 500 °C its product mostly falls back.", "Its saddle is DFT's version of a proposed path's top, and wasn't joined to the reactants and the product, so a higher one may lie on the way."]}}, {"equation": "Si₃H₈ → Si₂H₅* + SiH₃*", "r²SCAN+rVV10": {"top_eV": -0.26, "reaction_energy_eV": -2.49}}]}, "SiO₂": {"cell": "1.45 nm², 101 atoms before the gas, 1×1 k-points and 540 eV", "whole_molecule": {"held_by": "1 dihydrogen bond between its H and the face's H", "shortest_distances_Å": {"its H to the face's H": 1.86}, "binding_energy_eV": {"r²SCAN+rVV10": -0.65, "rev-vdW-DF2": -0.64, "optB88-vdW": -0.9, "HSE06-D3(BJ)": -0.85, "ωB97M-V": -0.73, "spread": "0.26 eV (40%)"}, "vibrations": "calculated", "desorption": {"log10_rate_constant_per_second": {"r²SCAN+rVV10": [13.1, "at once", "at once"], "rev-vdW-DF2": ["at once", "at once", "at once"], "optB88-vdW": [11.3, 12.0, 12.5], "HSE06-D3(BJ)": [11.6, 12.3, 12.8], "ωB97M-V": [12.5, 13.0, "at once"]}}}, "fastest_reaction_by_r²SCAN+rVV10_at_500_C": {"equation": "O–H* + Si₃H₈ → O–SiH(SiH₃)₂* + H₂", "sort": "exchange of its H with the face's O–H", "lengths_at_its_top_Å": {"O–H, parting": 1.18, "Si–H, parting": 1.75, "H–H, forming": 1.04, "Si–O, forming": 1.82}, "barrier_eV": {"r²SCAN+rVV10": 1.65, "rev-vdW-DF2": 1.61, "optB88-vdW": 1.69, "HSE06-D3(BJ)": 1.78, "ωB97M-V": 1.95, "spread": "0.34 eV (21%)"}, "top_eV": {"r²SCAN+rVV10": 1.0, "rev-vdW-DF2": 0.97, "optB88-vdW": 0.79, "HSE06-D3(BJ)": 0.93, "ωB97M-V": 1.21, "spread": "0.42 eV (42%)"}, "reaction_energy_with_the_by_product_in_the_gas_eV": {"r²SCAN+rVV10": -0.95, "rev-vdW-DF2": -0.97, "optB88-vdW": -1.23, "HSE06-D3(BJ)": -1.02, "ωB97M-V": -1.02, "spread": "0.28 eV (29%)"}, "desorption_barrier_of_the_by_product_eV": {"r²SCAN+rVV10": 0.04, "rev-vdW-DF2": 0.05, "optB88-vdW": 0.07, "HSE06-D3(BJ)": 0.06, "ωB97M-V": 0.05, "spread": "0.03 eV"}, "vibrations": "calculated", "log10_prefactor_per_second_at_500_C": 11.8}, "log10_rate_of_the_fastest_reaction_per_site_per_second": {"r²SCAN+rVV10": [-7.9, -7.0, -6.3], "rev-vdW-DF2": [-7.7, -6.8, -6.1], "optB88-vdW": [-6.4, -5.7, -5.1], "HSE06-D3(BJ)": [-7.4, -6.5, -5.9], "ωB97M-V": [-9.5, -8.4, -7.5], "spread": [3.1, 2.7, 2.4]}, "other_reactions": [{"equation": "O–H* + Si₃H₈ → O–SiH₂(SiH₃)* + SiH₄", "r²SCAN+rVV10": {"top_eV": 1.2, "reaction_energy_with_the_by_product_in_the_gas_eV": -1.09}}]}}, "comparison": {"about": "These are calculated steps on ideal slabs, and no forecast of whether or where a film grows, even where the methods agree. A rule that we built on such steps called 22 of 50 published cases of selective deposition rightly (44%), where always saying “no selectivity” gets 25. What follows comes from the same states as the rates above. The precursor's uptake is how often an empty site gains it for at least a second. Where the bound molecule stays that long, every collision is assumed to count, less any that a calculated saddle before that state turns back. Otherwise it's the collisions times the chance of its likeliest reaction that leaves its central atom there. It has a range where a product can fall back or carry that atom off, or where the whole molecule, if it ignored its neighbours, would fill most sites but leaves within a second, as the further step that uses that state up takes a second or no time. Where r²SCAN+rVV10 has a by-product leave within that second, its calculated exit is the further step, and gives no range.", "log10_of_the_precursor's_uptake_on_bare SiGe_over_that_on_SiO₂": {"r²SCAN+rVV10": [10.8, 8.8, "6.4 to 8.4"], "rev-vdW-DF2": [8.8, "6.3 to 7.9", "4.3 to 7.0"], "optB88-vdW": [8.0, "5.8 to 7.0", "3.8 to 6.2"], "HSE06-D3(BJ)": [11.2, 9.7, "7.6 to 8.8"], "spread": [3.2, 3.9, 3.8]}, "at_500_C": "By r²SCAN+rVV10, on bare SiGe the precursor is taken up by reacting (Si₃H₈ → SiH(SiH₃)₂* + H*), at about 10^2 s⁻¹. On SiO₂ the precursor is taken up by reacting (O–H* + Si₃H₈ → O–SiH(SiH₃)₂* + H₂), at about 10^-7 s⁻¹. Its calculated uptake is at least tenfold faster on bare SiGe by all 4 methods."}, "run_times": {"about": "Measured hours of all the calculations that this pair draws on, most of which other records share. A card is a GPU.", "programs": ["dft", "dft", "PET-MAD-S 1.6.0", "simple-dftd3 1.7"], "r²SCAN+rVV10": {"core_hours": 297.59}, "rev-vdW-DF2": {"core_hours": 9.43}, "optB88-vdW": {"core_hours": 10.62}, "HSE06-D3(BJ)": {"core_hours": 50.38}, "ωB97M-V": {"core_hours": 48.99, "card_hours": 0.01}, "searches, and other runs": {"core_hours": 100.85, "card_hours": 0.15}}}